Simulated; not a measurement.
{"formula": "PbCoTc2O8", "space_group": "C2/m", "property": "band gap", "method": {"name": "HSE06, without phonons or spin–orbit coupling", "program": "dft", "known_error": "In our tests on 44 magnetic insulators of 3d metals, HSE06 missed the measured gap, mostly an edge of absorption, by 0.7 eV on average, and was usually too wide."}, "notes": ["The least direct gap is taken within one spin.", "Spin–orbit coupling, which is left out, may narrow or close this gap.", "In our tests on 186 insulators with lead, it took 0.3 eV off the gap in the median, and up to 1.4.", "HSE06's band edges were sought on its k-mesh, at points where the ground state's bands lie at or near their edges, and where its own levels pointed to a narrower gap. So a place that symmetry doesn't fix is usually taken from those bands, and is only rough.", "HSE06 with spin–orbit coupling isn't set up here for magnets.", "An atomic sphere holds only a third to three quarters of a 4d or 5d ion's spin.", "Coordinates of k are in the reciprocal axes of the conventional cell.", "The remaining notes are on the crystal's structure and ground state.", "r²SCAN+U can choose the wrong magnetic order, or give one to a crystal that really has none."], "caution": "Some of these results are doubtful; see the notes after them.", "structure": {"cell": {"a": 8.888, "b": 5.786, "c": 7.301, "beta": 91.57}, "sites": [["Pb", "2a", 0, 0, 0], ["Co", "2c", 0, 0, 0.5], ["Tc", "4i", 0.3618, 0, 0.7202], ["O", "4i", 0.22, 0, 0.5506], ["O", "4i", 0.2769, 0, 0.9337], ["O", "8j", 0.0237, 0.2468, 0.2895]], "relaxed_in": "r²SCAN+U (U = 2.3 eV on Co)", "starting_structure": "a calculated one from the Alexandria database"}, "values": {"band_gap_eV": 0.92, "gap_type": "indirect", "valence_top_at": "zone-boundary point k = (0.5, 0.5, −0.5)", "conduction_bottom_at": "Γ", "least_direct_gap_eV": 1.04, "least_direct_gap_at": "near k = (0.09, 0, 0.12)", "band_gap_with_spin_orbit_eV": null, "sizes_of_the_largest_moments_within_atomic_spheres_μB": {"Co": 2.55, "Tc": 0.4}}, "ground_state": {"method": "r²SCAN+U", "program": "dft", "energy_above_hull_meV_per_atom": 103, "band_gap_eV": 0.0, "band_gap_with_spin_orbit_eV": 0.0, "magnetic_order": "ferrimagnetic", "kind_of_order_is_decided_in_this_method": false}, "notes_on_the_results": {"notes": ["Both edges belong to the minority spin.", "HSE06 can hold up moments and open a false gap in a compound of a 4d or 5d metal that is really a metal, as many ruthenates and molybdates are.", "The structure was relaxed as a metal's, since r²SCAN+U leaves it no gap.", "The remaining notes are on the crystal's structure and ground state.", "The magnetic order is undecided, since the lowest states are too close to rank with confidence.", "The crystal comes out as a metal with its U, which suits insulators: a U favours moments, and an order of charges or orbitals that would open a gap can be missed."]}, "run_times": {"this_property": ["HSE06 single point with band energies, 4 runs (12 atoms, 75 k-points, spin-polarised): from 32 s (bands at 13 k-points) to 2.5 min (bands at 5 k-points) on 16 vCPUs, summing to 6.1 min.", "PBEsol+U single point, 2 runs (12 atoms, 18 k-points, spin-polarised): 8 to 10 s each on 4 vCPUs (Intel Xeon).", "PBEsol+U search for the lowest filling of the orbitals (12 atoms, 18 k-points, spin-polarised, light settings): 60 s on 4 vCPUs (Intel Xeon).", "Together these used 1.7 vCPU-hours."]}}